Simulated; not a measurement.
{"property": "binding energies and charge levels of a defect pair", "host": "silicon", "formula": "Si", "space_group": "Fd-3m", "defect": "Te on a site of Si next to an interstitial O", "symbol": "Te_Si–O_i", "method": "The defects' values and the gaps are calculated by DFT, and not measured. The main ones are the hybrid HSE06's, with r²SCAN's beside them where those were obtained. The program is the DFT code, a plane-wave PAW code, at 420 eV, with one mean-value k-point in each supercell. In every functional the cell is held at r²SCAN's lattice, and the host's sites and the distances between them are r²SCAN's. At each charge r²SCAN relaxed many starts in the small cell (sites, bonds made or broken, spins and random moves), and the best of those in the main cell. HSE06 then relaxed the best few at the charges that might be stable, with further starts where a carrier might settle on one atom. In the main cell the lowest states' energies add r²SCAN's change from that k-point to a 2×2×2 mesh. Charged cells have Kumagai and Oba's correction (Phys. Rev. B 89, 195205), by our own code, with the static permittivity. Band edges are the perfect crystal's in the same functional, a hybrid's from a coarse mesh plus r²SCAN's change to a fine one, and they aren't shifted to the measured gap. As a check of the size, r²SCAN's lowest structures were relaxed again in the large cell. There is no spin–orbit coupling, dispersion term or vibrational energy. Each run's spin is collinear and fixed. Open shells with no net spin were tried only on dangling bonds in a covalent crystal, or where some moments had turned over by themselves. Holes on separate anions were mostly tried only with parallel spins, so their net spin is undecided.", "known_error": "Against 60 measured levels of pairs, most of them in Si and none a deep one in an oxide, this method's HSE06 missed by 0.09 eV on average and by at most 0.42, so close levels or spins may be in the wrong order, and 14 of the 60 came out metastable or at or beyond a band's edge. Against 18 measured binding energies HSE06 missed by 0.21 eV on average and by at most 0.74, nearly always binding too strongly. Other functionals' values weren't checked against measurements. Levels in wide-gap oxides and nitrides are probably less sure, since they move with the share of exact exchange. The large cell moved about 95% of r²SCAN's levels and bindings by 0.09 eV or less, though it tends to move a layered host's further. Searching 61 defects again, with three times the random moves, found a lower state in HSE06 for 5 of them, by 0.2 to 0.5 eV, and at 7 of 183 stable charges.", "definitions": "The two parts are nearest neighbours of their kinds of site, and an interstitial lies beside its partner or on an atom beside it. A binding energy is the separate parts' energy less the pair's, so it's positive where they attract. At a fixed charge the parts share it in the cheapest way that their counted states allow, which may leave a hole (h⁺) or an electron (e⁻) to the crystal. At a given Fermi level each has its own stable charge, and electrons come and go at that level. A neutral defect is the lowest of its neutral state and its charged ones with their carriers given to the crystal, at the band's edge or self-trapped. Each charge has the lowest sites, shape and spin that were found for it, so a level may join states on unlike sites. Levels are thermodynamic. Stable charges, structures and unlabelled values are HSE06's. A level at or just beyond an edge is of a localised state, and may lie inside the real gap, above all where HSE06's is too narrow. Another functional's values are for the same charges, from its own valence band, and may lie outside its own gap. They're left out where no such state was obtained in it, or its lowest isn't counted. A state isn't counted if a carrier has over 30% of its weight spread on the far half of the atoms, so shallow, hydrogen-like levels are missing, and such a donor or acceptor shows as charged across the gap. Nor is one in which the host breaks down at an extreme charge, by joining its anions with more holes than the parts bring or by further atoms leaving their sites, though most that have a milder charge's shape do count, as do most pairs with v_O at +2. Such states weren't searched in full. A state's energy is its cell's less the perfect cell's, with its electrons exchanged at the valence band's top and no reservoir for its atoms. Its nearest atoms are in Å from its middle. An atom's moment is the spin in its share of the cell, which can be a neighbour's dangling bond's. A small v is a vacancy.", "notes_with_values_in_HSE06_unless_they_name_another_method": [], "band_gap_eV": {"HSE06": 1.14, "r2SCAN": 0.77}, "binding_energies": {"at_fixed_charge": [{"reaction": "Te_Si(+2) + O_i(0) → Te_Si–O_i(+2)", "binding_eV": {"HSE06": 0.13, "r2SCAN": 0.13, "r2SCAN_in_the_large_cell": 0.14}}, {"reaction": "Te_Si(+1) + O_i(0) → Te_Si–O_i(+1)", "binding_eV": {"HSE06": 0.09, "r2SCAN": 0.08, "r2SCAN_in_the_large_cell": 0.09}}, {"reaction": "Te_Si(0) + O_i(0) → Te_Si–O_i(0)", "binding_eV": {"HSE06": 0.04, "r2SCAN": 0.03, "r2SCAN_in_the_large_cell": 0.06}}], "by_fermi_level_in_HSE06": [{"fermi_level": "the valence band's top", "reaction": "Te_Si(+2) + O_i(0) → Te_Si–O_i(+2)", "binding_eV": {"HSE06": 0.13}}, {"fermi_level": "mid-gap", "reaction": "Te_Si(+2) + O_i(0) → Te_Si–O_i(+2)", "binding_eV": {"HSE06": 0.13}}, {"fermi_level": "the conduction band's bottom", "reaction": "Te_Si(0) + O_i(0) → Te_Si–O_i(0)", "binding_eV": {"HSE06": 0.04}}], "between_neutral_defects_in_HSE06": {"binding_eV": {"HSE06": 0.04}, "with_their_carriers_in_the_crystal": []}}, "stable_charges_in_HSE06": [2, 1, 0], "charge_transition_levels": [{"transition": "(+2/+1)", "above_valence_band_eV": {"HSE06": 0.78, "r2SCAN": 0.45, "r2SCAN_in_the_large_cell": 0.45}, "below_conduction_band_in_HSE06_eV": 0.36}, {"transition": "(+1/0)", "above_valence_band_eV": {"HSE06": 1.05, "r2SCAN": 0.72, "r2SCAN_in_the_large_cell": 0.69}, "below_conduction_band_in_HSE06_eV": 0.09}], "parts_alone": {"Te_Si": {"stable_charges_in_HSE06": [2, 1, 0], "charge_transition_levels": [{"transition": "(+2/+1)", "above_valence_band_eV": {"HSE06": 0.74, "r2SCAN": 0.4, "r2SCAN_in_the_large_cell": 0.4}, "below_conduction_band_in_HSE06_eV": 0.41}, {"transition": "(+1/0)", "above_valence_band_eV": {"HSE06": 1.01, "r2SCAN": 0.68, "r2SCAN_in_the_large_cell": 0.66}, "below_conduction_band_in_HSE06_eV": 0.13}]}, "O_i": {"stable_charges_in_HSE06": [0], "charge_transition_levels": []}}, "states": [{"method": "HSE06, with r²SCAN's change to the finer mesh in its energy", "charge": 2, "stable_for_fermi_levels_eV": [0.0, 0.78], "net_spin_μB": 0, "structure": "One O lies between the sites, with 2 Si at 1.59 to 1.63 Å. One Te lies on a 4-fold site of Si, with 4 Si at 2.57 to 2.63 Å and 1 O at 3.04 Å. Those two atoms are 3.04 Å apart. Of the host's other atoms, these have drawn apart: Si–Si from 2.36 to 3.18 Å.", "energy_eV": {"HSE06": -6914.823}, "of_which_Kumagai_Oba_correction_eV": 0.562, "nearest_atoms": ["O -1.04 1.07 -0.28", "Te 1.04 -1.07 0.28", "Si -0.32 0.31 -1.48", "Si -2.05 2.03 0.58", "Si 2.51 -2.53 -1.23", "Si -0.59 -2.44 1.82", "Si 2.41 0.56 1.81", "Si -0.49 3.27 1.79", "Si -3.28 0.46 1.78", "Si -3.25 3.23 -1.02", "Si 1.07 1.80 -2.56", "Si -1.83 -1.08 -2.54"]}, {"method": "HSE06, with r²SCAN's change to the finer mesh in its energy", "charge": 1, "stable_for_fermi_levels_eV": [0.78, 1.05], "net_spin_μB": 1, "structure": "One Te lies on a 4-fold site of Si, with 4 Si at 2.59 to 2.67 Å and 1 O at 3.03 Å. One O lies between the sites, with 2 Si at 1.60 to 1.63 Å. Those two atoms are 3.03 Å apart. Of the host's other atoms, these have drawn apart: Si–Si from 2.36 to 3.17 Å. Its largest moments, in μB, are 0.13 on Si, 0.13 on Si and 0.10 on Si.", "energy_eV": {"HSE06": -6914.042}, "of_which_Kumagai_Oba_correction_eV": 0.19, "nearest_atoms": ["Te -1.06 -0.25 1.05", "O 1.06 0.25 -1.05", "Si 0.32 1.47 -0.33", "Si 2.07 -0.52 -2.07", "Si -2.50 1.35 2.49", "Si 0.68 -1.77 2.39", "Si -2.40 -1.77 -0.68", "Si 3.33 -1.73 -0.53", "Si 0.52 -1.72 -3.33", "Si 1.85 2.59 1.01", "Si -1.01 2.58 -1.86", "Si 3.27 1.08 -3.28"]}, {"method": "HSE06, with r²SCAN's change to the finer mesh in its energy", "charge": 0, "stable_for_fermi_levels_eV": [1.05, 1.14], "net_spin_μB": 0, "structure": "One Te lies 0.32 Å from a 4-fold site of Si, with 4 Si at 2.60 to 2.69 Å and 1 O at 3.05 Å. One O lies between the sites, with 2 Si at 1.60 to 1.63 Å. Those two atoms are 3.05 Å apart. Of the host's other atoms, these have drawn apart: Si–Si from 2.36 to 3.16 Å.", "energy_eV": {"HSE06": -6912.989}, "of_which_Kumagai_Oba_correction_eV": 0, "nearest_atoms": ["Te -1.06 -0.24 1.07", "O 1.06 0.24 -1.07", "Si 0.33 1.45 -0.33", "Si 2.09 -0.49 -2.10", "Si -2.48 1.44 2.48", "Si 0.75 -1.74 2.36", "Si -2.36 -1.73 -0.75", "Si 0.56 -1.69 -3.38", "Si 3.37 -1.69 -0.57", "Si 1.87 2.60 0.97", "Si -0.97 2.60 -1.87", "Si 3.30 1.11 -3.30"]}], "search": {"charges_tried": [-2, -1, 0, 1, 2, 3, 4], "r2SCAN_relaxations_in_the_small_cell": 409, "r2SCAN_relaxations_in_the_main_cell": 18, "HSE06_relaxations": 4}, "host_crystal": {"lattice": "relaxed in r²SCAN", "primitive_cell_Å": ["0.0000 2.7221 -2.7221", "-2.7221 -2.7221 0.0000", "0.0000 2.7221 2.7221"], "atoms_Å": ["Si -2.0415 0.6805 -2.0416", "Si -0.6805 2.0416 2.0416"], "static_permittivity_in_r2SCAN_xx_yy_zz": [11.7, 11.7, 11.7], "supercells": {"small": {"atoms": 64, "nearest_image_Å": 10.9}, "main": {"atoms": 216, "nearest_image_Å": 16.3, "matrix": [[-3, -6, -3], [-3, 0, 3], [-3, 0, -3]], "k_point": [0.23, -0.23, -0.25]}, "large": {"atoms": 512, "nearest_image_Å": 21.8}}}, "run_times": ["search of many r²SCAN relaxations, four at a time, in the small cell, 12 runs (64 to 65 atoms): 481 to 1,293 s each on 16 vCPUs (AMD EPYC).", "r²SCAN relaxation, in the main cell, 19 runs: 70 to 397 s each on 8 vCPUs (AMD EPYC, Intel Xeon).", "HSE06 band edges, in the primitive cell (2 atoms): 7 s on 32 vCPUs (AMD EPYC).", "r²SCAN band edges, in the primitive cell, 2 runs (2 atoms): 6 to 14 s each on 32 vCPUs (AMD EPYC).", "HSE06 relaxation, in the main cell, 5 runs: 7 to 16 s each on one H100.", "r²SCAN single point, in the main cell on 2×2×2 k-points, 15 runs: 76 to 249 s each on 16 vCPUs (AMD EPYC, Intel Xeon).", "r²SCAN single point, in the main cell, 4 runs: 65 to 143 s each on 8 vCPUs (AMD EPYC, Intel Xeon).", "r²SCAN relaxation, in the large cell: 113 s on 32 vCPUs (AMD EPYC).", "r²SCAN relaxation, in the large cell, 3 runs: 11 to 17 s each on one H100."]}